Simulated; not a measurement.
{"material": "Hf0.5Zr0.5O2 with Yb on 18.8% of the cation sites and compensating vacancies on 4.69% of the O sites, stress-free", "wanted": "its permittivity, stiffness and piezoelectric constants", "series": ["Hf0.5Zr0.5O2 with 6 X on cation sites and 3 anion vacancies, in a cell of 32 formula units, stress-free: the element X changes", "Hf0.5Zr0.5O2 with 2n Yb on cation sites and n anion vacancies, in a cell of 32 formula units, stress-free: the number n changes", "Fluorite oxides with 6 Yb on cation sites and 3 anion vacancies, in a cell of 32 formula units, stress-free: the host changes"], "method": "Plane-wave PAW DFT in our DFT code, at 0 K, in a neutral periodic cell of 32 formula units, Hf13Zr13Yb6O61, with a smooth cutoff centred at 570 eV (510 in HSE06). Structures were searched with the learned potential PET-MAD, and relaxed on the forces of r²SCAN+rVV10. The cations are in one fixed quasi-random arrangement. Vacancies and guest anions are on the lowest sites that a search of each stress-free phase found. The search for the tetragonal phase leans against forms in which Hf and Zr lose their eighth bond, so such a form can lie lower. The cell's edges are relaxed and its angles held, but for the monoclinic one. The 4f shell of Yb is held in the core. Values in r²SCAN, PBEsol, LDA and HSE06 are each relaxed again in that functional, on its own lattice. Gaps are between the last filled and the first empty level on four k-points that include Γ, after a search for lower electronic states. Optical permittivities and Born charges are by perturbation theory, on k-points that our DFT code refines. The ions' harmonic response, the stiffness and the Berry phases are by finite differences on the k-point (¼, ¼, ¼), and in HSE06 on those four points.", "definitions": "Permittivities are relative and at fixed strain, stiffnesses are at fixed field, and piezoelectric constants are the proper ones. All are those of one domain, with no part from moving walls, hopping defects or a change of phase. Axes 1, 2 and 3 are x, y and z, which lie along or near each cell's a, b and c. In the polar phase a is the long axis, and c points along the polarisation as counted from the fluorite structure. The tetragonal phase has a cell like the fluorite's, and its fourfold axis is that of its largest shift, which is usually a. d33f is along c, with the plane across it clamped. A mean is a third of the trace. The effective polar frequency is that at which one vibration with all the Born charges' strength would give the ions' part of the permittivity. The shifts are means along axis 3, for a field or a strain along it, and linearity is tested only there. Coordinations are Hoppe's effective ones.", "known_errors": ["Mean errors of r²SCAN+rVV10 against measurements at room temperature, with marks that were set beforehand: monoclinic and polar fluorites' static permittivity, 17% on 4 values (mark 25%); bulk yttria-stabilised zirconia's static permittivity, 21% on 4 values (mark 20%) and 44% on 1 change with doping, which misses; doped tetragonal and cubic films' static permittivity, 41% on 6 values (mark 25%), which misses; yttria-stabilised zirconia's optical permittivity, 9% on 1 value (mark 10%).", "For HfO2 and its alloys alone, the sizes were off by these amounts: static permittivity −31 to +145% (8 values).", "For ZrO2 and its alloys alone, the sizes were off by these amounts: static permittivity −11 to +27% (6 values); optical permittivity +9% (1 value).", "Laboratories differ by up to about half on these permittivities. Stiffnesses, piezoelectric constants, strained films and uncompensated vacancies weren't checked against measurements.", "Against denser k-meshes, in one or two doped cells, the semilocal permittivities, stiffnesses and e33 moved by 0.2% at most, and the shears' e by under 2%, but the one k-point splits tetragonal HfO2's two equal principal values by up to 6%.", "In 16 polar cells VASP, along our DFT code's patterns of shifts, differed on average by 2.9% in the ions' part of ε33, 3.7% in e33 and 0.6% in C33.", "In 3 doped hafnias, the standard deviation between two or three quasi-random arrangements was 0 to 2% in the monoclinic phase's mean static permittivity, 1 to 5% in the polar one's, 18 to 39% in the tetragonal one's and 7 to 43% in e33.", "In 5 doped zirconias, the standard deviation between two or three quasi-random arrangements was 0 to 1% in the monoclinic phase's mean static permittivity, 1 to 10% in the polar one's, 2 to 7% in the tetragonal one's and 3 to 32% in e33."], "doubts": ["Some of these results are doubtful; see the notes after them."], "phases": {"polar orthorhombic (Pca2₁)": {"mean_static_permittivity": {"r²SCAN+rVV10": 24.1, "r²SCAN": 24.5, "PBEsol": 25.7, "LDA": 26.8, "HSE06": 23.7}, "static_permittivity_11_22_33": {"r²SCAN+rVV10": [20.8, 23.9, 27.5], "r²SCAN": [21.3, 24.8, 27.5], "PBEsol": [22.2, 25.8, 29.0], "LDA": [21.3, 25.1, 34.0], "HSE06": [20.6, 23.8, 26.7]}, "mean_optical_permittivity": {"r²SCAN+rVV10": 4.67, "r²SCAN": 4.64, "PBEsol": 5.07, "LDA": 5.08, "HSE06": 4.35}, "e33_C_per_m2": {"r²SCAN+rVV10": -0.47, "r²SCAN": -0.35, "PBEsol": -0.42, "LDA": -0.44, "HSE06": -0.27}, "e31_C_per_m2": {"r²SCAN+rVV10": 0.17, "r²SCAN": -0.06, "PBEsol": 0.26, "LDA": 1.44, "HSE06": -0.06}, "e32_C_per_m2": {"r²SCAN+rVV10": -0.67, "r²SCAN": -0.64, "PBEsol": -0.59, "LDA": -0.56, "HSE06": -0.56}, "e15_C_per_m2": {"r²SCAN+rVV10": 0.23, "r²SCAN": 0.19, "PBEsol": 0.22, "LDA": 0.33, "HSE06": 0.18}, "e24_C_per_m2": {"r²SCAN+rVV10": 0.77, "r²SCAN": 0.76, "PBEsol": 0.83, "LDA": 0.97, "HSE06": 0.7}, "d33_pm_per_V": {"r²SCAN+rVV10": -1.0, "r²SCAN": -0.5, "PBEsol": -1.1, "LDA": -2.1, "HSE06": -0.4}, "d31_pm_per_V": {"r²SCAN+rVV10": 1.6, "r²SCAN": 0.7, "PBEsol": 1.9, "LDA": 6.1, "HSE06": 0.5}, "d32_pm_per_V": {"r²SCAN+rVV10": -2.0, "r²SCAN": -1.7, "PBEsol": -1.9, "LDA": -3.0, "HSE06": -1.5}, "d15_pm_per_V": {"r²SCAN+rVV10": 3.6, "r²SCAN": 3.1, "PBEsol": 3.7, "LDA": 5.5, "HSE06": 2.9}, "d24_pm_per_V": {"r²SCAN+rVV10": 10.8, "r²SCAN": 10.7, "PBEsol": 12.5, "LDA": 14.4, "HSE06": 9.6}, "d33f_pm_per_V": {"r²SCAN+rVV10": -1.25, "r²SCAN": -0.93, "PBEsol": -1.16, "LDA": -1.17, "HSE06": -0.72}, "C11_C22_C33_GPa": {"r²SCAN+rVV10": [358, 389, 390], "r²SCAN": [346, 384, 386], "PBEsol": [342, 374, 374], "LDA": [353, 400, 399], "HSE06": [346, 390, 391]}, "C23_C13_C12_GPa": {"r²SCAN+rVV10": [136, 120, 140], "r²SCAN": [132, 112, 133], "PBEsol": [132, 117, 135], "LDA": [145, 132, 149], "HSE06": [132, 109, 129]}, "C44_C55_C66_GPa": {"r²SCAN+rVV10": [71, 62, 88], "r²SCAN": [70, 60, 85], "PBEsol": [66, 59, 83], "LDA": [68, 60, 88], "HSE06": [72, 60, 85]}, "Hill_bulk_and_shear_moduli_GPa": {"r²SCAN+rVV10": [214, 90], "r²SCAN": [207, 88], "PBEsol": [206, 85], "LDA": [222, 88], "HSE06": [207, 90]}, "gap_eV": {"r²SCAN+rVV10": 3.81, "r²SCAN": 3.86, "PBEsol": 3.39, "LDA": 3.35, "HSE06": 4.96}, "lattice_constants_A": {"r²SCAN+rVV10": [5.24, 5.084, 5.125], "r²SCAN": [5.256, 5.095, 5.138], "PBEsol": [5.231, 5.078, 5.119], "LDA": [5.18, 5.04, 5.077], "HSE06": [5.248, 5.092, 5.134]}, "what_explains_them_in_r²SCAN+rVV10": {"volume_per_cation_site_A3": 34.13, "density_g_per_cm3": 8.393, "by_element": {"Yb": {"coordination": 6.7, "bond_A": 2.272, "bader_charge_e": 2.22, "mean_born_charge_e": 3.88, "shift_against_O_pm_per_MV_per_cm": 1.26, "shift_against_O_pm_per_percent_of_strain": -0.85}, "Hf": {"coordination": 6.5, "bond_A": 2.125, "bader_charge_e": 2.72, "mean_born_charge_e": 5.12, "shift_against_O_pm_per_MV_per_cm": 0.98, "shift_against_O_pm_per_percent_of_strain": -0.39}, "Zr": {"coordination": 6.5, "bond_A": 2.136, "bader_charge_e": 2.68, "mean_born_charge_e": 5.23, "shift_against_O_pm_per_MV_per_cm": 1.08, "shift_against_O_pm_per_percent_of_strain": -0.41}, "O": {"coordination": 3.4, "bond_A": 2.15, "bader_charge_e": -1.37, "mean_born_charge_e": -2.59}}, "largest_shear_stress_that_the_held_shape_leaves_GPa": 1.1, "anions'_mean_polar_shift_A": 0.189, "vacancies'_and_guest_anions'_sites": [{"what": "anion vacancy", "bonded_sites": ["Yb", "Yb", "Zr"], "nearest_dopant_A": 2.0, "nearest_vacancy_A": 5.8}, {"what": "anion vacancy", "bonded_sites": ["Hf", "Hf", "Zr"], "nearest_dopant_A": 3.5, "nearest_vacancy_A": 2.7}, {"what": "anion vacancy", "bonded_sites": ["Zr", "Zr", "Zr"], "nearest_dopant_A": 4.2, "nearest_vacancy_A": 2.7}], "effective_polar_frequency_per_cm": 280, "ions'_part_of_the_permittivity_33": {"linear": 22.9, "between fields of ±1 MV/cm": 23.2}, "with_the_ions_clamped": {"e33_C_per_m2": 0.41, "C33_GPa": 426}, "ions'_part_of_e33_C_per_m2": {"linear": -0.88, "between strains of ±0.5%": -0.88}}}, "tetragonal (P4₂/nmc)": {"mean_static_permittivity": {"r²SCAN+rVV10": 31.3, "r²SCAN": 30.9, "PBEsol": 33.4, "LDA": 30.5, "HSE06": 28.6}, "static_permittivity's_principal_values": {"r²SCAN+rVV10": [27.0, 29.6, 37.2], "r²SCAN": [27.7, 29.4, 35.6], "PBEsol": [28.7, 31.4, 40.0], "LDA": [27.7, 28.3, 35.4], "HSE06": [26.3, 28.0, 31.6]}, "mean_optical_permittivity": {"r²SCAN+rVV10": 4.73, "r²SCAN": 4.7, "PBEsol": 5.14, "LDA": 5.16, "HSE06": 4.39}, "Hill_bulk_and_shear_moduli_GPa": {"r²SCAN+rVV10": [194, 70]}, "gap_eV": {"r²SCAN+rVV10": 4.38, "r²SCAN": 4.39, "PBEsol": 3.87, "LDA": 3.88, "HSE06": 5.55}, "lattice_constants_A": {"r²SCAN+rVV10": [5.117, 5.11, 5.124], "r²SCAN": [5.14, 5.123, 5.14], "PBEsol": [5.11, 5.103, 5.116], "LDA": [5.063, 5.057, 5.066], "HSE06": [5.143, 5.118, 5.136]}, "share_of_Hf_and_Zr_with_eight_bonds_of_those_that_vacancies_allow": {"r²SCAN+rVV10": 0.8, "r²SCAN": 0.55, "PBEsol": 0.74, "LDA": 0.86, "HSE06": 0.37}, "note": "In r²SCAN+rVV10 it's nearer to the cubic phase than to the tetragonal one.", "what_explains_them_in_r²SCAN+rVV10": {"volume_per_cation_site_A3": 33.5, "density_g_per_cm3": 8.552, "by_element": {"Yb": {"coordination": 7.5, "bond_A": 2.289, "bader_charge_e": 2.23, "mean_born_charge_e": 3.9, "shift_against_O_pm_per_MV_per_cm": 0.86}, "Hf": {"coordination": 6.7, "bond_A": 2.137, "bader_charge_e": 2.73, "mean_born_charge_e": 5.19, "shift_against_O_pm_per_MV_per_cm": 0.82}, "Zr": {"coordination": 6.9, "bond_A": 2.16, "bader_charge_e": 2.69, "mean_born_charge_e": 5.33, "shift_against_O_pm_per_MV_per_cm": 0.98}, "O": {"coordination": 3.6, "bond_A": 2.17, "bader_charge_e": -1.37, "mean_born_charge_e": -2.63}}, "largest_shear_stress_that_the_held_shape_leaves_GPa": 0.7, "anions'_mean_tetragonal_shift_along_a_b_c_A": [0.09, 0.05, 0.09], "vacancies'_and_guest_anions'_sites": [{"what": "anion vacancy", "bonded_sites": ["Hf", "Hf", "Yb", "Zr"], "nearest_dopant_A": 2.2, "nearest_vacancy_A": 5.7}, {"what": "anion vacancy", "bonded_sites": ["Hf", "Hf", "Zr", "Zr"], "nearest_dopant_A": 4.2, "nearest_vacancy_A": 5.7}, {"what": "anion vacancy", "bonded_sites": ["Hf", "Hf", "Yb", "Zr"], "nearest_dopant_A": 2.2, "nearest_vacancy_A": 5.7}], "effective_polar_frequency_per_cm": 242, "ions'_part_of_the_permittivity_33": {"linear": 22.4, "between fields of ±1 MV/cm": 22.5}}}, "monoclinic (P2₁/c)": {"mean_static_permittivity": {"r²SCAN+rVV10": 17.8, "r²SCAN": 18.1, "PBEsol": 18.6, "LDA": 17.8, "HSE06": 17.5}, "static_permittivity's_principal_values": {"r²SCAN+rVV10": [15.8, 18.0, 19.7], "r²SCAN": [16.0, 18.3, 19.9], "PBEsol": [16.5, 18.8, 20.4], "LDA": [15.8, 17.9, 19.7], "HSE06": [15.7, 17.7, 19.1]}, "mean_optical_permittivity": {"r²SCAN+rVV10": 4.5, "r²SCAN": 4.48, "PBEsol": 4.87, "LDA": 4.89, "HSE06": 4.19}, "Hill_bulk_and_shear_moduli_GPa": {"r²SCAN+rVV10": [185, 82]}, "gap_eV": {"r²SCAN+rVV10": 4.1, "r²SCAN": 4.15, "PBEsol": 3.67, "LDA": 3.63, "HSE06": 5.27}, "lattice_constants_A": {"r²SCAN+rVV10": [5.32, 5.179, 5.186], "r²SCAN": [5.339, 5.194, 5.2], "PBEsol": [5.316, 5.176, 5.187], "LDA": [5.264, 5.132, 5.143], "HSE06": [5.336, 5.197, 5.193]}, "what_explains_them_in_r²SCAN+rVV10": {"angles_deg": [90.0, 90.0, 98.4], "volume_per_cation_site_A3": 35.33, "density_g_per_cm3": 8.108, "by_element": {"Yb": {"coordination": 6.5, "bond_A": 2.246, "bader_charge_e": 2.21, "mean_born_charge_e": 3.85, "shift_against_O_pm_per_MV_per_cm": 0.54}, "Hf": {"coordination": 6.3, "bond_A": 2.113, "bader_charge_e": 2.71, "mean_born_charge_e": 5.07, "shift_against_O_pm_per_MV_per_cm": 0.56}, "Zr": {"coordination": 6.4, "bond_A": 2.132, "bader_charge_e": 2.67, "mean_born_charge_e": 5.13, "shift_against_O_pm_per_MV_per_cm": 0.55}, "O": {"coordination": 3.4, "bond_A": 2.141, "bader_charge_e": -1.36, "mean_born_charge_e": -2.55}}, "largest_shear_stress_that_the_held_shape_leaves_GPa": 1.1, "vacancies'_and_guest_anions'_sites": [{"what": "anion vacancy", "bonded_sites": ["Hf", "Yb", "Zr"], "nearest_dopant_A": 2.1, "nearest_vacancy_A": 2.9}, {"what": "anion vacancy", "bonded_sites": ["Hf", "Yb", "Zr"], "nearest_dopant_A": 2.0, "nearest_vacancy_A": 2.9}, {"what": "anion vacancy", "bonded_sites": ["Hf", "Hf", "Zr"], "nearest_dopant_A": 3.6, "nearest_vacancy_A": 5.5}], "effective_polar_frequency_per_cm": 331, "ions'_part_of_the_permittivity_33": {"linear": 13.5, "between fields of ±1 MV/cm": 13.5}}}}, "changes": {"from": "Hf0.5Zr0.5O2, stress-free", "the polar phase's mean static permittivity": {"r²SCAN+rVV10": 1.2, "r²SCAN": 0.9, "PBEsol": 1.5, "LDA": 4.1, "HSE06": 1.0, "methods_agree_on_the_sign": "yes"}, "the polar phase's e33, in C/m²": {"r²SCAN+rVV10": 1.05, "r²SCAN": 1.02, "PBEsol": 1.02, "LDA": 1.17, "HSE06": 1.08, "methods_agree_on_the_sign": "yes"}, "the polar phase's d33 with its plane clamped, in pm/V": {"r²SCAN+rVV10": 2.63, "r²SCAN": 2.55, "PBEsol": 2.66, "LDA": 2.99, "HSE06": 2.6, "methods_agree_on_the_sign": "yes"}, "the tetragonal phase's mean static permittivity": {"r²SCAN+rVV10": -28.9, "r²SCAN": -46.4, "PBEsol": -30.0, "LDA": -15.7, "HSE06": -34.3, "methods_agree_on_the_sign": "yes"}, "the monoclinic phase's mean static permittivity": {"r²SCAN+rVV10": -0.7, "r²SCAN": -0.7, "PBEsol": -0.8, "LDA": -0.7, "HSE06": -0.6, "methods_agree_on_the_sign": "yes"}}, "r²SCAN+rVV10_structure_of_the_polar_phase": {"cell_A": [[10.48, 0.0, 0.0], [0.0, 10.167, 0.0], [0.0, 0.0, 10.25]], "fractional_positions": {"Yb": "0.9839 0.9986 0.0040; 0.7633 0.4753 0.7268; 0.4855 0.7615 0.7320; 0.4998 0.4866 0.4997; 0.5048 0.2558 0.2509; 0.2668 0.4950 0.7479", "Hf": "0.9816 0.9876 0.5144; 0.0181 0.7603 0.2564; 0.9965 0.4915 0.4974; 0.0198 0.2574 0.7537; 0.7378 0.7474 0.5069; 0.7601 0.2495 0.4817; 0.5109 0.7496 0.2388; 0.4835 0.4940 0.0036; 0.5087 0.2635 0.7684; 0.2621 0.9953 0.2516; 0.2321 0.7608 0.0045; 0.2344 0.7646 0.5048; 0.2331 0.2681 0.0097", "Zr": "0.0142 0.7508 0.7592; 0.9834 0.4984 0.9958; 0.0114 0.2605 0.2432; 0.7631 0.9864 0.7563; 0.7666 0.9900 0.2618; 0.7417 0.7699 0.0169; 0.7659 0.4929 0.2493; 0.7357 0.2625 0.0014; 0.4899 0.9925 0.9913; 0.4995 0.9785 0.4758; 0.2440 0.9923 0.7609; 0.2658 0.5006 0.2508; 0.2361 0.2622 0.4842", "O": "0.8612 0.8534 0.8805; 0.8799 0.8474 0.6304; 0.8693 0.8591 0.3849; 0.8797 0.8583 0.1400; 0.9087 0.5975 0.8280; 0.8394 0.5881 0.5571; 0.9397 0.5936 0.3192; 0.8173 0.5977 0.0740; 0.8700 0.3442 0.8698; 0.8973 0.3459 0.6121; 0.8740 0.3632 0.3672; 0.8850 0.3662 0.1183; 0.9279 0.0905 0.8155; 0.8173 0.0872 0.5851; 0.9109 0.1121 0.3560; 0.8197 0.1105 0.1071; 0.6158 0.8678 0.8756; 0.6290 0.8999 0.6153; 0.6165 0.8671 0.3687; 0.6359 0.9024 0.1274; 0.6161 0.6302 0.6235; 0.6796 0.6462 0.3372; 0.5776 0.6584 0.0734; 0.6163 0.3989 0.8748; 0.6374 0.3243 0.6204; 0.6346 0.3780 0.3726; 0.6346 0.3943 0.1227; 0.6694 0.1442 0.8337; 0.6435 0.1158 0.3748; 0.5698 0.1549 0.0691; 0.3511 0.8653 0.8758; 0.3657 0.9060 0.6098; 0.3724 0.8597 0.3663; 0.3895 0.8661 0.1215; 0.4373 0.5937 0.8422; 0.3512 0.6317 0.5903; 0.4341 0.5962 0.3228; 0.3258 0.6077 0.0850; 0.3707 0.3515 0.8828; 0.3862 0.3284 0.6230; 0.3608 0.3722 0.3749; 0.3765 0.3686 0.1254; 0.4263 0.0885 0.8084; 0.3869 0.1175 0.3973; 0.3278 0.1063 0.0962; 0.1121 0.8901 0.8780; 0.1257 0.8826 0.6326; 0.1152 0.9012 0.3834; 0.1397 0.8936 0.1348; 0.1686 0.6535 0.8445; 0.0875 0.6461 0.5857; 0.1832 0.6646 0.3357; 0.0663 0.6641 0.0819; 0.1127 0.3902 0.8764; 0.1358 0.3840 0.6164; 0.1193 0.3906 0.3703; 0.1322 0.4046 0.1249; 0.1798 0.1575 0.8414; 0.1065 0.1311 0.5910; 0.1654 0.1553 0.3201; 0.0738 0.1686 0.0792"}}, "notes_on_the_results": {"doubts": ["In every method the polar cell lies 33 to 36% of the way from the pure phase to the tetragonal phase, so its piezoelectric constants can be far from an undistorted one's.", "In r²SCAN, PBEsol and HSE06 the tetragonal cell has distorted with the cell's own period, and only 37 to 74% of the Hf and Zr that could have eight bonds keep them. That can halve its permittivity.", "In r²SCAN+rVV10 and HSE06 the monoclinic cell lies 25% of the way from the pure phase to the tetragonal phase, so its permittivity can be far from an undistorted one's."]}, "run_times": ["one phase's search with PET-MAD, and its r²SCAN+rVV10 relaxations in our DFT code, 6 runs (93 atoms): 1,083 to 7,970 s each on 8 vCPUs (AMD EPYC).", "r²SCAN+rVV10 relaxations and responses to fields and strains, for 3 phases, in our DFT code (93 atoms): 3,682 s on 16 vCPUs (AMD EPYC).", "the phases relaxed again in r²SCAN, in our DFT code, with steps from PET-MAD (93 atoms): 237 s on 8 vCPUs (AMD EPYC).", "r²SCAN relaxations and responses to fields and strains, for 3 phases, in our DFT code (93 atoms): 1,976 s on 16 vCPUs (AMD EPYC).", "the phases relaxed again in PBEsol, in our DFT code, with steps from PET-MAD (93 atoms): 192 s on 8 vCPUs (AMD EPYC).", "PBEsol relaxations and responses to fields and strains, for 3 phases, in our DFT code (93 atoms): 1,463 s on 16 vCPUs (AMD EPYC).", "the phases relaxed again in LDA, in our DFT code, with steps from PET-MAD (93 atoms): 198 s on 8 vCPUs (AMD EPYC).", "LDA relaxations and responses to fields and strains, for 3 phases, in our DFT code (93 atoms): 2,233 s on 16 vCPUs (Intel Xeon).", "HSE06 relaxations and responses to fields and strains, for 3 phases, in our DFT code (93 atoms): 457 s on one H200."]}